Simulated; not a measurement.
{"material": "amorphous InGaZnO₄", "defect": "interstitial B", "method": "These results are calculated by density functional theory, in the hybrid HSE06 unless a key names another functional. The film is modelled by 6 periodic cells, with no surface, which were chosen from 8 for a low energy and a wide gap. First the learned potential PET-MAD-S 1.6 quenched them from the melt at about 60 K/ps, with springs to keep hot anions from pairing. r²SCAN then aged each by keeping whichever of over 100 local disturbances lowered it, and r²SCAN+rVV10 relaxed it to zero stress. Plain r²SCAN then relaxed its atoms once more. Each site is a random hollow of a cell. The film only relaxes about the defect, and isn't melted or annealed with it, so an impurity that was there during growth may be bonded otherwise. The search can move the defect by a bond or more, and to another place at each charge. Our plane-wave PAW DFT code relaxed each charge at fixed volume and spin, first in r²SCAN (500 eV) from distorted starts and from the neighbouring charges' structures, and then in HSE06 (450 eV) from the best of those, at the k-point (¼, ¼, ¼), with Γ too for the band edges. Spin–orbit coupling and zero-point motion are left out. Charged cells have Kumagai and Oba's correction, and vertical levels that of Gake et al., both in our own code, with the film's dielectric constants from perturbation theory in r²SCAN, at Γ in one to three of its cells.", "known_error": "In our tests, mostly on vacancies, H and main-group guests in oxides and nitrides, a site's thermodynamic level in HSE06 moved by 0.05 eV in VASP at the same structures (root mean square), by 0.2 in a cell four times as large, and by 0.2 with 60% more starts, which moved a mean of six sites by 0.1. Most hardly moved, and a few by 1 eV or more. Those starts moved HSE06's vertical levels by 0.4 eV, and formation energies in both HSE06 and r²SCAN by 0.2, apart from two sites in Si₃N₄. Where we compared them, HSE06's gaps of such cells lay from about 1.5 eV under measured ones (SiO₂ and AlN) to about 1 over (Nb₂O₅), so whether a level near an edge is in a real film's gap isn't settled.", "check_against_measurements": "In HSE06, eleven vertical levels in amorphous oxides were 0.9 eV from measured absorption, photoemission and detrapping energies (root mean square), which misses our bar of 0.6, though an absorption also has the attraction that these leave out. The error in a change was 1.2 eV, against 2.1 for predicting none. HSE06's thermodynamic levels in two silicate glasses failed against redox potentials in melts: under 80% of pairs were in order, and changes were worse than predicting none. A melt compensates each charge and these cells don't, and the errors follow the defect's charge, by about 1 eV for each unit.", "definitions": "A level is the Fermi level at which two relaxed charges are equal in energy, whatever barrier lies between them. A vertical level keeps the atoms of its first charge, and has no attraction between electron and hole. Each method's edges are its own highest filled and lowest empty levels of the same cell with nothing added. They can be tail states, and they and the film's own traps can lie on the miscoordinated atoms that a fast quench leaves. U is the level at which a charge gains an electron less that at which it loses one. It is given only at sites where every carrier is on or beside the defect, and the spin on the B changes in both steps with no bond between anions made or broken, so its mean needn't be the difference of the mean levels. A carrier counts as spread if under about half of it lies in a sphere of 15 atoms' volume. So small a cell can't hold a shallow, hydrogen-like state. A state with no unpaired electron is spin-restricted. Each method has its own state of each charge, which is the lowest that it found, except that one with a spread carrier has to be 0.7 eV lower to count, and one with a carrier trapped elsewhere 0.5 eV. Charges that weren't tried can be lower, as the film itself can trap further carriers. A bond is any contact within 0.45 Å of the covalent radii's sum that no third atom bridges at over 80°. Formation energies have the Fermi level at the method's own valence edge, and exchange atoms with α-rhombohedral B. They leave out what the glass itself gained, where undoing the defect shows a gain. If the B held all the change, its formal valence would be the charge. An atom's spin or share is that in its Voronoi cell.", "charges_tried": ["+3", "+2", "+1"], "site": "2 of 6", "place_angstrom": [4.86, 8.06, 3.17], "the_host_cells_atoms_by_number_of_bonds_in_r2scan": {"Ga": {"4": 6, "5": 8, "6": 1}, "In": {"5": 10, "6": 5}, "O": {"3": 24, "4": 36}, "Zn": {"4": 9, "5": 6}}, "structure_before_relaxing_made_from_the_r2scan_host": {"lattice_angstrom": [[10.762, 0.066, 0.097], [0.063, 10.805, 0.177], [0.095, 0.18, 10.939]], "positions_angstrom": {"Ga1": [2.59, 1.94, 9.95], "Ga2": [9.46, 5.18, 1.3], "Ga3": [8.39, 5.13, 3.94], "Ga4": [1.26, 4.55, 8.1], "Ga5": [6.29, 9.72, 11.12], "Ga6": [4.01, 0.73, 1.12], "Ga7": [6.74, 2.55, 2.58], "Ga8": [10.68, 6.8, 5.81], "Ga9": [8.2, 8.57, 4.91], "Ga10": [0.87, 7.82, 10.65], "Ga11": [3.27, 10.95, 4.59], "Ga12": [10.82, 9.31, 8.26], "Ga13": [5.03, 8.96, 6.16], "Ga14": [10.84, 10.17, 5.41], "Ga15": [7.65, 3.0, 7.92], "In16": [9.28, 6.02, 9.02], "In17": [0.11, 2.49, 3.29], "In18": [4.53, 4.32, 8.61], "In19": [1.58, 4.73, 0.12], "In20": [3.79, 6.86, 1.08], "In21": [5.02, 1.25, 7.4], "In22": [2.47, 7.81, 7.76], "In23": [6.45, 4.66, 0.59], "In24": [7.12, 6.26, 6.6], "In25": [5.58, 7.35, 9.18], "In26": [9.94, 1.98, 0.24], "In27": [10.5, 1.49, 8.12], "In28": [7.66, 9.73, 8.04], "In29": [9.11, 10.71, 2.88], "In30": [1.54, -0.77, 1.87], "O31": [0.79, 1.58, 9.8], "O32": [6.65, 2.2, 6.33], "O33": [8.01, 4.81, 7.81], "O34": [10.56, 5.55, 7.14], "O35": [3.7, 5.92, 4.23], "O36": [1.93, 3.27, 3.97], "O37": [2.5, 5.78, 7.56], "O38": [8.74, 2.41, 9.47], "O39": [5.19, 3.3, 3.35], "O40": [0.21, 6.23, 1.0], "O41": [3.24, 0.99, 2.78], "O42": [0.17, 4.73, 9.59], "O43": [0.91, 6.65, 4.17], "O44": [9.47, 10.35, 9.03], "O45": [1.7, 10.01, 4.28], "O46": [2.45, 6.85, 10.43], "O47": [6.78, 5.02, 4.88], "O48": [5.78, 6.3, 1.88], "O49": [5.98, 2.78, 8.81], "O50": [10.55, 3.63, 1.44], "O51": [3.52, 1.16, 5.84], "O52": [9.92, 0.97, 4.46], "O53": [4.34, 8.73, 8.19], "O54": [4.11, 3.74, 6.53], "O55": [4.89, 8.53, 10.82], "O56": [5.25, 6.01, 7.52], "O57": [10.02, 9.07, 4.0], "O58": [6.51, 7.97, 5.59], "O59": [0.98, 3.03, 7.03], "O60": [4.65, 9.75, 4.46], "O61": [8.87, 6.41, 2.65], "O62": [7.66, 8.47, 0.38], "O63": [3.41, 2.37, 0.53], "O64": [7.3, 1.08, 3.52], "O65": [8.87, 6.82, 5.34], "O66": [8.54, 0.46, 0.73], "O67": [9.07, 2.29, 6.86], "O68": [7.85, 4.05, 2.41], "O69": [2.81, 10.54, 0.41], "O70": [7.53, 7.61, 8.38], "O71": [5.66, 10.69, 1.51], "O72": [9.84, 4.11, 4.41], "O73": [6.04, 10.35, 6.89], "O74": [6.3, 2.59, 0.79], "O75": [10.92, 0.94, 1.97], "O76": [0.5, 8.24, 6.59], "O77": [1.64, 9.1, 9.21], "O78": [10.29, 7.79, 9.43], "O79": [2.63, 3.78, 9.35], "O80": [3.59, 0.92, 8.82], "O81": [8.37, 5.52, 10.86], "O82": [0.57, 10.71, 7.01], "O83": [2.87, 4.91, 1.76], "O84": [3.44, 7.96, 5.93], "O85": [5.09, 5.59, 10.27], "O86": [6.61, 10.75, 9.64], "O87": [8.71, 9.92, 6.14], "O88": [10.83, 8.96, 1.07], "O89": [7.55, 9.1, 3.23], "O90": [2.63, 8.15, 2.28], "Zn91": [9.31, 9.74, 10.92], "Zn92": [3.38, 3.04, 2.48], "Zn93": [2.5, 2.79, 5.85], "Zn94": [7.36, 7.53, 2.01], "Zn95": [2.01, 5.19, 3.55], "Zn96": [7.1, 1.61, 10.35], "Zn97": [2.75, 7.88, 4.16], "Zn98": [6.07, 10.35, 3.41], "Zn99": [5.56, 3.35, 5.28], "Zn100": [5.35, 5.39, 3.52], "Zn101": [10.04, 3.86, 6.28], "Zn102": [10.63, 7.55, 2.73], "Zn103": [8.13, 1.13, 5.47], "Zn104": [3.49, 9.87, 9.66], "Zn105": [3.84, 5.79, 6.11], "B106": [4.86, 8.06, 3.17]}}, "gap_in_hse06_ev": 2.61, "gap_in_r2scan_ev": 1.39, "levels": [{"charges": "+3/+2", "above_valence_edge_in_hse06_ev": null, "below_conduction_edge_in_hse06_ev": null, "notes_on_hse06": ["Here there is no value, as a carrier is spread over the cell at charge +2."]}, {"charges": "+2/+1", "above_valence_edge_in_hse06_ev": null, "below_conduction_edge_in_hse06_ev": null, "notes_on_hse06": ["Here there is no value, as a carrier is spread over the cell at charge +2 and +1."]}], "states_in_hse06": [{"charge": "+3", "unpaired_electrons": 0, "lowest_of_the_charges_tried_at_fermi_levels": "throughout the gap", "formation_energy_in_r2scan_ev": -6.89, "correction_included_in_hse06_ev": 1.36, "bonds_of_the_added_B": "O at 1.33, O at 1.38, O at 1.41 Å", "unpaired_electrons_tried_in_either_method": [0], "starts": {"HSE06": 1, "r²SCAN": 10}, "largest_force_ev_per_angstrom": 0.023, "relaxed_positions_of_atoms_that_moved_over_0.15_angstrom": {"Ga1": [2.41, 1.98, 10.09], "Ga2": [9.59, 5.61, 1.25], "Ga3": [8.24, 4.8, 3.66], "Ga5": [6.41, 9.56, 10.87], "Ga6": [4.25, 0.77, 1.2], "Ga7": [6.32, 2.45, 2.66], "Ga10": [0.9, 8.11, 10.69], "Ga12": [11.01, 9.25, 8.11], "Ga14": [10.72, 10.63, 5.18], "Ga15": [7.51, 3.08, 8.15], "In17": [0.01, 2.7, 3.38], "In19": [1.49, 4.89, 0.18], "In20": [4.19, 6.52, 0.75], "In22": [2.41, 7.48, 8.24], "In23": [6.76, 4.39, 0.39], "In24": [7.29, 6.25, 6.41], "In25": [5.75, 7.19, 8.89], "In26": [9.71, 2.4, 0.24], "In27": [10.7, 1.34, 8.06], "In28": [7.79, 9.78, 7.96], "In29": [8.82, 10.94, 2.81], "In30": [1.23, -0.09, 1.76], "O31": [0.6, 1.64, 9.9], "O33": [8.14, 4.81, 7.7], "O35": [3.7, 6.07, 4.42], "O37": [2.67, 5.53, 7.74], "O38": [8.04, 3.13, 10.13], "O39": [4.97, 3.41, 3.5], "O40": [0.31, 6.64, 1.09], "O41": [4.23, 0.52, 3.07], "O44": [9.65, 10.3, 8.91], "O45": [1.5, 11.13, 4.07], "O48": [6.0, 5.99, 1.77], "O49": [5.8, 2.71, 8.86], "O50": [10.56, 4.0, 1.46], "O51": [3.48, 1.08, 6.02], "O52": [9.62, 1.29, 4.48], "O53": [4.26, 8.21, 7.75], "O54": [4.05, 3.6, 6.59], "O55": [5.0, 8.46, 10.36], "O56": [5.47, 5.74, 7.39], "O57": [10.03, 9.42, 3.86], "O60": [4.22, 8.08, 2.13], "O61": [8.77, 6.31, 2.74], "O62": [7.81, 8.49, 0.36], "O63": [2.65, 1.73, 1.04], "O64": [7.04, 1.02, 3.54], "O65": [9.02, 7.16, 5.53], "O66": [8.45, 0.64, 0.61], "O67": [9.02, 2.26, 7.4], "O68": [7.71, 3.64, 2.26], "O69": [3.1, 9.93, 0.97], "O70": [7.67, 7.63, 8.25], "O71": [5.8, 10.57, 1.2], "O72": [9.67, 4.15, 4.56], "O74": [5.53, 2.38, 0.97], "O75": [10.51, 1.37, 1.96], "O76": [1.0, 8.02, 6.72], "O77": [1.78, 9.25, 9.25], "O78": [10.6, 7.72, 9.29], "O79": [2.65, 3.74, 9.66], "O80": [3.64, 0.88, 9.28], "O81": [8.46, 5.82, 10.86], "O82": [0.6, 10.63, 6.8], "O84": [3.79, 9.21, 5.03], "O85": [5.29, 5.51, 10.17], "O86": [6.77, 10.77, 9.51], "O87": [8.63, 10.09, 6.06], "O88": [10.88, 9.37, 0.92], "O90": [2.05, 8.77, 2.68], "Zn91": [9.31, 9.98, 10.86], "Zn96": [6.87, 1.52, 10.59], "Zn98": [5.89, 10.19, 3.2], "Zn101": [9.72, 3.87, 6.48], "Zn102": [10.88, 7.93, 2.81], "Zn103": [7.93, 1.2, 5.51], "Zn104": [3.56, 9.8, 9.83], "Zn105": [3.92, 5.56, 6.2], "B106": [3.18, 8.89, 1.91]}}, {"charge": "+2", "unpaired_electrons": 1, "carriers": "some spread over the cell", "bonds_of_the_added_B": "O at 1.33, O at 1.37, O at 1.40 Å", "atoms_with_most_spin": [{"atom": "In26", "spin": 0.03, "from_the_added_atom_angstrom": 6.2, "bonds": "O at 2.13, O at 2.14, O at 2.16, O at 2.20, O at 2.20 Å"}], "unpaired_electrons_tried_in_either_method": [1], "starts": {"HSE06": 2, "r²SCAN": 18}, "largest_force_ev_per_angstrom": 0.017, "relaxed_positions_of_atoms_that_moved_over_0.15_angstrom": {"Ga1": [2.41, 1.97, 10.09], "Ga2": [9.6, 5.61, 1.25], "Ga3": [8.23, 4.8, 3.66], "Ga5": [6.41, 9.56, 10.87], "Ga6": [4.25, 0.77, 1.21], "Ga7": [6.32, 2.44, 2.66], "Ga10": [0.9, 8.11, 10.69], "Ga12": [11.02, 9.25, 8.11], "Ga14": [10.71, 10.63, 5.18], "Ga15": [7.51, 3.08, 8.14], "In17": [0.01, 2.7, 3.38], "In19": [1.49, 4.88, 0.18], "In20": [4.19, 6.52, 0.75], "In22": [2.41, 7.48, 8.24], "In23": [6.76, 4.39, 0.39], "In24": [7.29, 6.25, 6.41], "In25": [5.76, 7.18, 8.89], "In26": [9.72, 2.4, 0.23], "In27": [10.7, 1.34, 8.06], "In28": [7.79, 9.78, 7.96], "In29": [8.82, 10.94, 2.8], "In30": [1.23, -0.08, 1.75], "O31": [0.6, 1.63, 9.9], "O33": [8.14, 4.8, 7.69], "O35": [3.7, 6.06, 4.41], "O37": [2.67, 5.53, 7.74], "O38": [8.04, 3.14, 10.12], "O39": [4.97, 3.41, 3.5], "O40": [0.31, 6.64, 1.09], "O41": [4.23, 0.51, 3.08], "O44": [9.65, 10.3, 8.91], "O45": [1.5, 11.12, 4.07], "O48": [6.0, 5.99, 1.77], "O49": [5.8, 2.71, 8.86], "O50": [10.56, 4.0, 1.47], "O51": [3.47, 1.08, 6.02], "O52": [9.62, 1.29, 4.48], "O53": [4.27, 8.23, 7.77], "O54": [4.05, 3.6, 6.58], "O55": [5.0, 8.46, 10.38], "O56": [5.46, 5.74, 7.39], "O57": [10.03, 9.41, 3.87], "O60": [4.21, 8.08, 2.15], "O61": [8.77, 6.31, 2.74], "O62": [7.81, 8.48, 0.35], "O63": [2.65, 1.72, 1.04], "O64": [7.03, 1.01, 3.54], "O65": [9.03, 7.16, 5.53], "O66": [8.44, 0.65, 0.6], "O67": [9.01, 2.25, 7.4], "O68": [7.71, 3.63, 2.26], "O69": [3.1, 9.92, 0.97], "O70": [7.68, 7.63, 8.24], "O71": [5.8, 10.55, 1.21], "O72": [9.66, 4.15, 4.57], "O74": [5.52, 2.36, 0.97], "O75": [10.5, 1.37, 1.96], "O76": [1.01, 8.02, 6.72], "O77": [1.78, 9.25, 9.25], "O78": [10.6, 7.72, 9.29], "O79": [2.65, 3.74, 9.66], "O80": [3.65, 0.88, 9.27], "O81": [8.46, 5.83, 10.86], "O82": [0.6, 10.63, 6.8], "O84": [3.78, 9.2, 5.04], "O85": [5.29, 5.51, 10.17], "O86": [6.76, 10.76, 9.51], "O87": [8.64, 10.08, 6.06], "O88": [10.88, 9.37, 0.92], "O90": [2.04, 8.78, 2.69], "Zn91": [9.31, 9.98, 10.86], "Zn96": [6.86, 1.52, 10.58], "Zn98": [5.89, 10.18, 3.21], "Zn101": [9.72, 3.86, 6.48], "Zn102": [10.88, 7.93, 2.81], "Zn103": [7.93, 1.2, 5.51], "Zn104": [3.57, 9.79, 9.83], "Zn105": [3.91, 5.55, 6.19], "B106": [3.18, 8.89, 1.92]}}, {"charge": "+1", "unpaired_electrons": 0, "carriers": "some spread over the cell", "bonds_of_the_added_B": "O at 1.33, O at 1.37, O at 1.40 Å", "unpaired_electrons_tried_in_either_method": [0, 2], "starts": {"HSE06": 1, "r²SCAN": 28}, "largest_force_ev_per_angstrom": 0.024, "relaxed_positions_of_atoms_that_moved_over_0.15_angstrom": {"Ga1": [2.41, 1.97, 10.09], "Ga2": [9.6, 5.61, 1.26], "Ga3": [8.23, 4.8, 3.66], "Ga5": [6.41, 9.56, 10.87], "Ga6": [4.26, 0.76, 1.21], "Ga7": [6.32, 2.44, 2.66], "Ga10": [0.9, 8.12, 10.68], "Ga11": [3.2, 10.92, 4.72], "Ga12": [11.01, 9.25, 8.11], "Ga14": [10.7, 10.63, 5.18], "Ga15": [7.51, 3.08, 8.14], "In17": [0.01, 2.71, 3.38], "In19": [1.49, 4.88, 0.18], "In20": [4.18, 6.53, 0.75], "In22": [2.42, 7.48, 8.24], "In23": [6.76, 4.4, 0.38], "In24": [7.28, 6.25, 6.4], "In25": [5.76, 7.18, 8.9], "In26": [9.72, 2.41, 0.22], "In27": [10.7, 1.34, 8.06], "In28": [7.78, 9.78, 7.96], "In29": [8.81, 10.95, 2.79], "In30": [1.23, -0.07, 1.74], "O31": [0.61, 1.62, 9.91], "O33": [8.14, 4.8, 7.68], "O35": [3.69, 6.06, 4.41], "O37": [2.66, 5.53, 7.74], "O38": [8.04, 3.14, 10.11], "O39": [4.97, 3.41, 3.5], "O40": [0.31, 6.65, 1.1], "O41": [4.22, 0.5, 3.08], "O44": [9.65, 10.3, 8.91], "O45": [1.49, 11.12, 4.07], "O48": [6.0, 6.0, 1.77], "O49": [5.8, 2.7, 8.86], "O50": [10.57, 4.01, 1.48], "O51": [3.47, 1.07, 6.03], "O52": [9.62, 1.29, 4.48], "O53": [4.28, 8.24, 7.77], "O54": [4.05, 3.6, 6.58], "O55": [4.99, 8.46, 10.38], "O56": [5.46, 5.75, 7.38], "O57": [10.02, 9.41, 3.87], "O60": [4.21, 8.09, 2.16], "O61": [8.77, 6.31, 2.74], "O62": [7.81, 8.49, 0.35], "O63": [2.65, 1.72, 1.04], "O64": [7.03, 1.01, 3.54], "O65": [9.03, 7.16, 5.53], "O66": [8.43, 0.65, 0.59], "O67": [9.01, 2.24, 7.39], "O68": [7.71, 3.63, 2.26], "O69": [3.1, 9.92, 0.97], "O70": [7.68, 7.62, 8.24], "O71": [5.8, 10.53, 1.22], "O72": [9.66, 4.16, 4.57], "O74": [5.52, 2.34, 0.97], "O75": [10.49, 1.37, 1.96], "O76": [1.01, 8.02, 6.71], "O77": [1.77, 9.26, 9.25], "O78": [10.6, 7.73, 9.29], "O79": [2.64, 3.74, 9.66], "O80": [3.65, 0.87, 9.27], "O81": [8.47, 5.84, 10.86], "O82": [0.6, 10.63, 6.8], "O84": [3.77, 9.2, 5.05], "O85": [5.29, 5.51, 10.17], "O86": [6.74, 10.77, 9.5], "O87": [8.64, 10.08, 6.06], "O88": [10.87, 9.38, 0.92], "O90": [2.04, 8.78, 2.69], "Zn91": [9.31, 9.99, 10.86], "Zn96": [6.86, 1.53, 10.57], "Zn98": [5.88, 10.17, 3.22], "Zn101": [9.72, 3.86, 6.48], "Zn102": [10.87, 7.94, 2.81], "Zn103": [7.93, 1.2, 5.51], "Zn104": [3.57, 9.79, 9.83], "Zn105": [3.9, 5.55, 6.19], "B106": [3.17, 8.89, 1.92]}}]}